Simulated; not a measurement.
{"formula": "BaPbF6", "space_group": "R-3", "property": "refractive index and optical absorption", "method": {"name": "r²SCAN by independent particles, moved to HSE06's gap, without excitons, local fields, phonons or spin–orbit coupling", "program": "dft", "known_error": "In our tests on 54 crystals with direct gaps over 1.2 eV, it missed the refractive index measured below the gap by 3% on average, while Abbe numbers were about a quarter too high, and absorption near the edge was often only half the measured."}, "notes": ["If p, d or f levels of Pb form a band edge, spin–orbit coupling mixes them, which can shrink the spread between polarisations.", "The onsets rest on HSE06's gap, which is too narrow in such halides, and leave out excitons, which lower a real edge and so take back part of that error. In our tests on five, that gap lay from 1.5 eV under the measured edge of absorption to 0.3 above it.", "The remaining notes are on the crystal's structure and ground state.", "The gap of a halide in r²SCAN is typically 25 to 35% too narrow, by our tests."], "structure": {"cell": {"a": 7.449, "c": 7.517}, "sites": [["Ba", "3a", 0, 0, 0], ["Pb", "3b", 0, 0, 0.5], ["F", "18f", 0.059, 0.2379, 0.6768]], "relaxed_in": "r²SCAN", "starting_structure": "a calculated one from the Materials Cloud three-dimensional crystals database, as copied in the data set Massive Atomic Diversity"}, "values": {"refractive_index_at_long_wavelengths": 1.6, "electronic_permittivity": 2.56, "refractive_index_at_589_nm": 1.62, "refractive_index_at_589_nm_by_polarisation": {"across c": 1.6, "along c": 1.65}, "birefringence_at_long_wavelengths": 0.05, "birefringence_at_589_nm": 0.052, "abbe_number": 50, "onset_of_direct_absorption_at_1_per_μm_eV": 5.52, "onset_above_band_gap_eV": 0.16, "onset_of_direct_absorption_at_10_per_μm_eV": 6.01, "direct_absorption_at_589_nm_per_μm": 0, "efficiency_of_an_ideal_solar_cell_0.5_μm_thick_by_direct_absorption_percent": 0.0}, "ground_state": {"method": "r²SCAN", "program": "dft", "energy_above_hull_meV_per_atom": 0, "magnetic_order": "none"}, "notes_on_the_results": {"notes": ["Every transition is moved up by 1.42 eV, which makes the least direct gap 5.51 eV, as in HSE06. The band gap in HSE06 is 5.36 eV, and without phonons nothing is absorbed between the two.", "The transition across r²SCAN's least direct gap, at Γ, is allowed: its Kane energy 2|p|²/m is 1.78 eV, as a mean over polarisations (2.7 across c and 0.00 along c). That is summed over the 2 transitions within about 0.03 eV of the lowest.", "Some polarisation reaches 1 per μm at 5.51 eV, and at 5.90 eV all of them do, a spread of 0.39 eV. By axis, it is first reached at 5.51 eV across c and 5.90 eV along c.", "Up to 13 eV, the mean ε₂, smoothed, has peaks of 1.6 at 7.1 eV, 3.8 at 8.8 eV and 2.9 at 12.1 eV."]}, "run_times": {"this_property": ["HSE06 single point with band energies (8 atoms, 54 k-points, bands at 4 k-points): 14 s on 16 vCPUs (AMD EPYC).", "r²SCAN single point with independent-particle optics, 2 runs (8 atoms, 160 k-points): 10 s (1 k-point for the optics, 20 empty bands) and 11 min (31 empty bands) on 4 vCPUs (AMD EPYC).", "Together these used 47 vCPU-minutes."]}}